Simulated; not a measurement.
{"formula": "InGaO3", "space_group": "P6_3/mmc", "property": "Seebeck coefficient against doping and temperature", "of": {"carriers": "electrons"}, "method": {"name": "Boltzmann equation at a constant relaxation time, on HSE06's bands with spin–orbit coupling, as our own script fitted them to its levels and r²SCAN's", "program": "The DFT code and BoltzTraP2 26.3.1", "known_error": "In our only tests with gaps over 1 eV in r²SCAN, on three oxides and TiCoSb, whose gaps reach 2.2 eV, it fell short of all 14 measured coefficients, typically by a third."}, "notes": ["BoltzTraP2 interpolated the bands from 95 k-points that symmetry leaves distinct, and misses further points near the edges by about 5 meV.", "Each mass is that of one parabolic band with as many electrons and the same conductivity or Seebeck coefficient.", "The values without an axis are for grains of all orientations side by side.", "While one sign of carrier conducts, the coefficient depends on how the relaxation time changes with energy, and not on its length. The second set of values has scattering in proportion to the density of states, which in doped crystals missed measurements by more, nearly always falling short, and sometimes had the wrong sign.", "The highest power factor is sought among the dopings of 10¹⁷ to 10²¹ per cm³ that give the coefficient the carriers' own sign, and leave the Fermi level within 0.5 eV of the gap.", "Doping only moves the Fermi level in the static crystal's bands, which is crude at 10²¹ per cm³. Phonon drag and polarons are left out, and whether the crystal can be so doped or so heated isn't calculated.", "The remaining notes are on the crystal's structure and ground state.", "The gap of an oxide of Zn, Cd, In or tetravalent Sn in r²SCAN is often half the real one."], "caution": "Some of these results are doubtful; see the notes after them.", "structure": {"cell": {"a": 3.321, "c": 12.046}, "sites": [["In", "2a", 0, 0, 0], ["Ga", "2c", "1/3", "2/3", 0.25], ["O", "2b", 0, 0, 0.25], ["O", "4f", "1/3", "2/3", 0.0875]], "relaxed_in": "r²SCAN", "starting_structure": "a measured one from the Crystallography Open Database"}, "values": {"net_doping_per_cm3": [1e+18, 1e+19, 1e+20, 1e+21], "seebeck_coefficient_microvolt_per_K": {"300 K": [-312, -134, -36, null], "600 K": [-401, -210, -71, null], "900 K": [-455, -261, -102, null]}, "seebeck_coefficient_with_scattering_by_density_of_states_microvolt_per_K": {"300 K": [-263, -99, -20, null], "600 K": [-351, -166, -43, null], "900 K": [-403, -212, -67, null]}, "seebeck_coefficient_by_axis_microvolt_per_K": {"a": {"300 K": [-312, -134, -36, null], "600 K": [-401, -211, -70, null], "900 K": [-455, -261, -100, null]}, "c": {"300 K": [-311, -135, -36, null], "600 K": [-400, -209, -74, null], "900 K": [-455, -261, -107, null]}}, "conductivity_over_relaxation_time_1e18_per_ohm_m_s": {"300 K": [0.11, 1.1, 10, null], "600 K": [0.11, 1.1, 10, null], "900 K": [0.11, 1.1, 10, null]}, "conductivity_over_relaxation_time_by_axis_1e18_per_ohm_m_s": {"a": {"300 K": [0.11, 1.1, 10, null], "600 K": [0.11, 1.1, 10, null], "900 K": [0.11, 1.1, 10, null]}, "c": {"300 K": [0.11, 1.1, 9.6, null], "600 K": [0.11, 1.1, 9.8, null], "900 K": [0.11, 1.1, 9.9, null]}}, "fermi_level_above_the_conduction_band_bottom_eV": {"300 K": [-0.02, 0.06, 0.3, null], "600 K": [-0.11, 0.03, 0.3, null], "900 K": [-0.21, -0.02, 0.28, null]}, "conductivity_mass_in_electron_masses": {"300 K": [0.25, 0.25, 0.28, null], "600 K": [0.25, 0.26, 0.28, null], "900 K": [0.26, 0.26, 0.28, null]}, "seebeck_mass_in_electron_masses": {"300 K": [0.24, 0.24, 0.26, null], "600 K": [0.24, 0.24, 0.26, null], "900 K": [0.25, 0.25, 0.27, null]}, "highest_power_factor_over_relaxation_time_1e10_W_per_m_K2_s": {"300 K": 2.0, "600 K": 5.6, "900 K": 10}, "doping_at_that_power_factor_per_cm3": {"300 K": 1e+19, "600 K": 3e+19, "900 K": 7e+19}, "seebeck_coefficient_at_that_power_factor_microvolt_per_K": {"300 K": -132, "600 K": -136, "900 K": -119}, "gap_of_these_bands_eV": 3.28}, "ground_state": {"method": "r²SCAN", "program": "dft", "energy_above_hull_meV_per_atom": 0, "magnetic_order": "none"}, "notes_on_the_results": {"notes": ["The bands are r²SCAN's, corrected by a fit to HSE06's own levels at 54 k-points. Near the edges the fit misses a point that is left out of it by about 12 meV, on average.", "The bands have a gap of 3.28 eV, against a gap of 2.23 eV in r²SCAN with spin–orbit coupling.", "Within 0.3 eV of their bottom, the conduction bands have minima at Γ (one valley). Near the valence band's top the fit misses one of HSE06's own levels by 34 meV.", "A null Seebeck coefficient at one doping is where the Fermi level would lie over 0.5 eV beyond the gap, which wasn't calculated."]}, "run_times": {"this_property": ["r²SCAN+SOC single point with band energies, 2 runs (10 atoms, 98 k-points): 19 s (bands at 32 k-points) and 28 s (bands at 74 k-points) on 16 vCPUs.", "r²SCAN+SOC single point with band energies, 3 runs (10 atoms, 98 k-points): from 17 s (bands at 10 k-points) to 45 s (bands at 16 k-points) on 4 vCPUs, summing to 81 s.", "Gaussian-process model of a hybrid's correction to the bands, 4 runs: 1 to 2 s each on 4 vCPUs (Intel Xeon), summing to 6 s.", "HSE06+SOC single point with band energies, 3 runs (10 atoms, 50 k-points, light settings): from 3.0 min to 5.2 min (both of those: bands at 13 k-points) on 16 vCPUs (AMD EPYC), summing to 13 min.", "BoltzTraP2, band interpolation and Boltzmann transport (10 atoms, 12 bands, 95 irreducible k-points): 7 s on 4 vCPUs (Intel Xeon).", "BoltzTraP2, band interpolation and search for valleys (10 atoms, 12 bands, 95 irreducible k-points): 3 s on 4 vCPUs (Intel Xeon).", "Together these used 3.9 vCPU-hours."]}}